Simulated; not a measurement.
{"formula": "Li3La2PuSe6", "space_group": "C2/m", "property": "magnetic ground state among collinear orders", "method": {"name": "r²SCAN+rVV10", "program": "dft", "known_error": "On compounds of Ce, Yb and the actinides in our tests, it told rightly whether a magnet has a net moment or is an antiferromagnet in 29 of 41, and gave moments to 30 of 43 that have no magnetic order."}, "notes": ["The moments are spins alone, and a site's is that within a sphere whose radius is about 0.4 of its atom's shortest bond.", "The values with spin–orbit coupling rest on a further run, with no atom moved and the spins started along c. All the others leave it out. A small change in an actinide's spin doesn't show that the coupling matters little.", "A partly filled 5f shell has several states in r²SCAN, and a calculation can end in one that is up to 0.1 eV per atom above the lowest, with another gap and another ranking of the magnetic orders.", "The moments on plutonium are the spins alone, without the orbital moment, which opposes the spin and is usually as large or larger. The real moments on plutonium, and their order, may be quite different, or they may vanish. With five 5f electrons plutonium's real moment is about 1 μB at most, and with six it is zero, so a larger spin here doesn't mean a larger real moment.", "r²SCAN puts the filled 5f levels of plutonium too high and the empty ones too low, so the real gap may be much wider than r²SCAN's.", "With spin–orbit coupling a gap in r²SCAN+rVV10 is usually too narrow, so it needn't be nearer the real one than the gap without."], "caution": "Some of these results are doubtful; see the notes after them.", "values": {"magnetic_order": "ferromagnetic", "kind_of_order_is_decided_in_this_method": false, "net_moment_μB_per_formula_unit": 5.0, "magnetisation_T": 0.19, "site_moments_μB": {"Pu": 4.81}, "with_spin_orbit": {"sizes_of_spin_moments_μB": {"Pu": 4.62}, "net_spin_moment_μB_per_formula_unit": 4.85}, "without_it_on_the_same_k_points": {"sizes_of_spin_moments_μB": {"Pu": 4.81}, "net_spin_moment_μB_per_formula_unit": 5.0}, "list_of_orders": [{"order": "spins opposed in all of the Pu–Pu pairs at 6.87 Å and 2/3 at 7.35 Å", "energy_meV_per_magnetic_atom": -2.8}, {"order": "spins opposed in all of the Pu–Pu pairs at 6.87 Å and none at 7.35 Å", "energy_meV_per_magnetic_atom": -0.4}, {"order": "parallel spins", "energy_meV_per_magnetic_atom": 0}, {"order": "spins opposed in none of the Pu–Pu pairs at 6.87 Å and 2/3 at 7.35 Å", "energy_meV_per_magnetic_atom": 0.5}]}, "structure": {"cell": {"a": 7.354, "b": 12.723, "c": 6.875, "beta": 110.61}, "sites": [["Li", "2a", 0, 0, 0], ["Li", "4g", 0, 0.3402, 0], ["La", "4h", 0, 0.1672, 0.5], ["Pu", "2d", 0, 0.5, 0.5], ["Se", "4i", 0.2587, 0, 0.759], ["Se", "8j", 0.2493, 0.3372, 0.761]], "relaxed_in": "r²SCAN+rVV10", "starting_structure": "a calculated one from the Alexandria database"}, "ground_state": {"method": "r²SCAN+rVV10", "program": "dft", "energy_above_hull_meV_per_atom": 33}, "notes_on_the_results": {"notes": ["By their coarse meshes of k-points, the list's energies can be several meV off.", "The magnetic order is undecided, since the lowest states are too close to rank with confidence. One of them has opposed spins and no net moment, and the values are for another.", "This is the lowest state found from six collinear starts. The list's distances and energies, per Pu, are from rougher runs with fewer k-points, on the structure relaxed from parallel spins. With the full k-points, and relaxed only where that promised a gain, the best other state lies 0.2 meV per Pu higher. The gap depends on the order: in r²SCAN+rVV10 and on the same k-points, another state, with opposed spins and no net moment, has a gap that is 0.05 eV wider."]}}